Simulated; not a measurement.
{"formula": "Cu4Zr7S16", "space_group": "R3m", "property": "point defect", "of": {"defect": "Cu vacancy", "site": ["Cu", "3a", 0, 0, 0.119]}, "method": {"name": "r²SCAN supercell at one k-point, searched from several starting structures in PBEsol, corrected for its size, and set against HSE06's band edges", "program": "VASP 6.6.1, with our DFT code for the band edges and the permittivity, and pydefect 0.10.1 for the correction"}, "notes": ["The remaining notes are on the crystal's structure and ground state.", "r²SCAN puts Cu's and Ag's filled d levels too high, so such a compound's gap is typically 0.6 to 1.1 eV too narrow, and can close."], "caution": "Some of these results are doubtful; see the notes after them.", "values": {"host_band_gap_eV": 1.09, "stable_charges": [0, -1], "further_charges_may_be_stable": true, "transition_levels": [{"charges": "0/-1", "above_valence_band_eV": 0.02, "below_conduction_band_eV": 1.07, "kind": "shallow acceptor"}], "formation_energy_with_fermi_level_at_valence_band_top_eV": {"0": 1.08, "-1": 1.1}, "formation_energy_with_fermi_level_in_mid_gap_eV": 0.56, "growth_for_these_energies": {"favours_the_defect": "most", "chemical_potentials_from_elements_at_0_K_eV": {"Cu": -0.32}, "in_equilibrium_with": ["solid ZrS₂ from the Materials Project", "solid ZrS₃ from the Materials Project"]}, "opposite_growth": {"chemical_potentials_from_elements_at_0_K_eV": {"Cu": 0.0}, "in_equilibrium_with": ["elemental Cu"], "adds_to_formation_energy_eV": 0.32}}, "structure": {"cell": {"a": 7.424, "c": 35.788}, "sites": [["Cu", "3a", 0, 0, 0], ["Cu", "3a", 0, 0, 0.119], ["Cu", "3a", 0, 0, 0.2866], ["Cu", "3a", 0, 0, 0.6202], ["Zr", "3a", 0, 0, 0.8099], ["Zr", "9b", 0.1616, 0.8384, 0.3891], ["Zr", "9b", 0.1676, 0.8324, 0.8931], ["S", "3a", 0, 0, 0.1845], ["S", "3a", 0, 0, 0.4304], ["S", "3a", 0, 0, 0.6838], ["S", "3a", 0, 0, 0.9341], ["S", "9b", 0.1612, 0.8388, 0.7658], ["S", "9b", 0.1678, 0.8322, 0.2642], ["S", "9b", 0.1694, 0.8306, 0.0176], ["S", "9b", 0.1743, 0.8257, 0.5178]], "relaxed_in": "r²SCAN", "starting_structure": "a guess, made by putting other elements into another crystal's structure, and relaxing or resizing it with learned potentials"}, "ground_state": {"method": "r²SCAN", "program": "our DFT code", "energy_above_hull_meV_per_atom": 0, "magnetic_order": "none"}, "notes_on_the_results": {"notes": ["Charges from +1 to −1 were calculated, in a supercell of 81 atoms whose images lie 12.7 Å apart. There, at one mean-value k-point, away from Γ, VASP relaxed ten defect structures with PBEsol, and then, with r²SCAN, the best at each charge that the defect held. A relaxation stops, often at its first step in the second functional, once it is predicted to gain under 4 meV more in the first or 8 meV in the second, and that gain is counted. One that runs out of steps may have up to 50 meV left. The size correction (after Kumagai and Oba) uses a static permittivity of 18 to 30 by axis, from our DFT code's perturbation theory with r²SCAN. That functional gives this crystal a direct gap of only 0.46 eV, so the permittivity is a rough one, from a coarse k-mesh that avoids the points of high symmetry. Of three sites it is on the one that is lowest at a charge of −1, by 0.01 and 0.16 eV in PBEsol. Its other charges were started only there, and on another site its levels may differ. Of the four sites that Cu has, only three were calculated.", "Aligned by the mean electrostatic potential, HSE06's valence-band top lies 0.50 eV below r²SCAN's, and its conduction-band bottom 0.13 eV above r²SCAN's, whose gap is 0.46 eV with the supercell's settings. Unless it is said below, a deep level stays put while those edges move, so its depth changes by that edge's shift.", "The level (0/−1) is shallow: no deeper state of its hole was found by a search that began in PBEsol, and a hydrogen-like model with a calculated band mass of 0.93 free-electron masses binds it by roughly 0.019 eV.", "At a charge of −1, its 4 nearest S (at first 2.33 Å away) move about 0.05 Å outwards.", "With the Fermi level at the valence-band top, Zr on Cu's site and a distant vacancy of Zr together cost 1.4 eV less, so there this vacancy may turn into such a pair.", "With the Fermi level at the valence-band top, the formation energy is 2.52 eV at a charge of +1. By these runs that charge is never stable, and in a larger cell the defect may not keep it."], "on_the_method": {"known_error": "This sort of defect wasn't checked systematically, but donors' levels deeper than 0.1 eV were 0.4 eV from measured ones on average, and anion vacancies' 0.6 eV; formation energies were 0.5 eV off for Schottky and Frenkel pairs, nearly all in halides, and a like calculation of neutral oxygen vacancies was 0.8 eV off."}}, "run_times": {"this_property": ["Our DFT code, r²SCAN single point (27 atoms, 25 k-points): 12 s on 4 vCPUs (AMD EPYC).", "Our DFT code, HSE06 single point (27 atoms, 32 k-points): 97 s on 32 vCPUs (Intel Xeon).", "Our DFT code, r²SCAN single point with band energies (27 atoms, 32 k-points, bands at 4 k-points): 12 s on 4 vCPUs (AMD EPYC).", "Our DFT code, r²SCAN DFPT permittivity and Born charges with their ground state (27 atoms, 25 k-points): 15 min on 16 vCPUs (AMD EPYC).", "Our DFT code, r²SCAN DFPT Γ-point phonons with their ground state (27 atoms, 25 k-points): 4.1 h on 16 vCPUs (Intel Xeon).", "pydefect, finite-size charge corrections, 9 runs: 2 to 3 s each on 4 vCPUs (AMD EPYC), summing to 22 s.", "Its runs, timed or not, include those on the perfect crystal, and any on an element, but not those behind its hull of competing phases."]}}